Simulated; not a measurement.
{"formula": "SnIBr", "space_group": "P3m1", "property": "relaxed structure and formation energy", "method": {"name": "r²SCAN+rVV10", "program": "our DFT code", "known_error": "On layered crystals in our tests, it missed measured formation enthalpies by 0.08 eV per atom and volumes by 1.9% on average. Its competing phases and elements may have used any of our builds. Put on one zero, their energies agreed within 0.13 meV per atom in nine of ten, but about one magnetic run in fifty ended in another state."}, "notes": ["A learned potential took the relaxation's first steps, and DFT finished it. No distortion of lower symmetry was looked for, except any that an order of spins or orbitals brings, so the crystal may be unstable against one.", "The values with spin–orbit coupling rest on a further run, with no atom moved. All the others leave it out. In our tests on six compounds, our DFT code and VASP differed by 0.01 eV per atom on average in the coupling's effect on the formation energy.", "The hull is built from a list of measured and predicted phases of these elements, in the same method. Most of those were relaxed by a learned potential and then loosely by DFT, which in a few left the potential's cell as it was.", "The gap of a halide in r²SCAN+rVV10 is typically 25 to 35% too narrow, by our tests.", "With spin–orbit coupling a gap in r²SCAN+rVV10 is usually too narrow, so it needn't be nearer the real one than the gap without."], "structure": {"cell": {"a": 4.391, "c": 6.656}, "sites": [["Sn", "1a", 0, 0, 0], ["I", "1b", "1/3", "2/3", 0.2864], ["Br", "1c", "2/3", "1/3", 0.7575]], "relaxed_in": "r²SCAN+rVV10", "before_relaxation": {"source": "a calculated one from the Alexandria database", "space_group": "P3m1", "cell": {"a": 4.477, "c": 7.194}, "sites": [["Sn", "1a", 0, 0, 0], ["I", "1b", "1/3", "2/3", 0.2646], ["Br", "1c", "2/3", "1/3", 0.7774]]}}, "values": {"formation_energy_eV_per_atom": -0.651, "energy_above_hull_meV_per_atom": 38, "cohesive_energy_eV_per_atom": 2.78, "band_gap_eV": 2.17, "gap_is_direct": true, "least_direct_gap_eV": 2.17, "density_g_per_cm3": 4.86, "volume_Å3_per_atom": 37.05, "magnetic_order": "none", "formation_energy_with_spin_orbit_eV_per_atom": -0.635, "band_gap_with_spin_orbit_eV": 2.02, "least_direct_gap_with_spin_orbit_eV": 2.02, "dimensions_of_bonding": 2, "is_polar": true, "nearest_neighbours_Å": {"Sn–Br": 3.01, "Sn–I": 3.17}, "neighbours": {"Sn": "3 Br at 3.01 Å and 3 I at 3.17 Å [SnBr₃I₃ octahedron, angles 88 to 94°]", "I": "3 Sn at 3.17 Å", "Br": "3 Sn at 3.01 Å"}, "lowest_mixture_of_other_formulas": [{"formula": "SnBr2", "space_group": "Pnma", "share_of_atoms": 0.5, "formation_energy_eV_per_atom": -0.832, "structure_is_from": "the Materials Project"}, {"formula": "SnI2", "space_group": "P3m1", "share_of_atoms": 0.5, "formation_energy_eV_per_atom": -0.523, "structure_is_by_analogy": true}], "energy_above_that_mixture_meV_per_atom": 26}, "notes_on_the_results": {"notes": ["Through its 3 I and 3 Br, Sn shares edges with 6 Sn.", "The strongest bonds, judged by their lengths, form layers, and the shortest contact between those is I–Br at 4.03 Å.", "The formation energy is relative to grey Sn, solid I₂ and solid Br₂.", "The crystal lies 38 meV per atom above another structure of this formula, one from the Materials Project in space group Pnma. That structure has a formation energy of −0.689 eV per atom and 34.3 Å³ per atom, and is listed with 12 atoms in its primitive cell. On its own mesh of k-points, that structure's gap is 2.7 eV in r²SCAN+rVV10.", "No moments survive from a start with parallel spins.", "The band gap is direct, at A."]}, "run_times": {"relaxation_and_ground_state": ["The learned potential PET-MAD, first guess at the structure, which DFT may not use (3 atoms): 22 s on 4 vCPUs (AMD EPYC).", "Our DFT code, r²SCAN+rVV10 single point, 2 runs (3 atoms): 3 s (75 k-points) and 5 s (100 k-points, spin-polarised) on 4 vCPUs (Intel Xeon).", "Our DFT code, r²SCAN+rVV10 relaxation, 2 runs (3 atoms): 7 s (100 k-points, 7 steps) and 30 s (450 k-points, 5 steps) on 4 vCPUs (Intel Xeon).", "Our DFT code, r²SCAN+rVV10 single point with band energies, 2 runs (3 atoms, 108 k-points): 5 s (bands at 17 k-points) and 12 s (bands at 69 k-points) on 4 vCPUs (Intel Xeon).", "Our DFT code, r²SCAN+rVV10+SOC single point with band energies (3 atoms, 75 k-points, bands at 9 k-points): 5 s on 4 vCPUs (Intel Xeon).", "Our DFT code, r²SCAN+rVV10+SOC single point with band energies (3 atoms, 75 k-points, with a search for the band edges over many further k-points): 3 s on 16 vCPUs (AMD EPYC).", "Together these used 6.7 vCPU-minutes."]}}